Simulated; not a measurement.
{"formula": "AgBi2TeS3", "space_group": "R-3m", "property": "relaxed structure and formation energy", "method": {"name": "r²SCAN+rVV10", "program": "dft"}, "notes": ["A learned potential took the relaxation's first steps, and DFT finished it. No distortion of lower symmetry was looked for, except any that an order of spins or orbitals brings, so the crystal may be unstable against one.", "The hull is built from a list of measured and predicted phases of these elements, in the same method. Most of those were relaxed by a learned potential and then loosely by DFT, which in a few left the potential's cell as it was.", "In our tests the cohesive energies of 22 transition metals missed by 0.4 eV per atom on average, and a compound carries its elements' errors in proportion.", "Without spin–orbit coupling, which lowers free atoms of Tl, Pb, Bi and Po, the cohesive energy is too high.", "The states at the Fermi level are averaged over about 0.1 eV.", "A label such as Bi1 counts that element's sites, in the structure's order.", "The formation energy is relative to fcc Ag, rhombohedral Bi, trigonal Te and orthorhombic S₈.", "Our list of phases has no other structure of this formula, so none was compared."], "values": {"formation_energy_eV_per_atom": -0.231, "energy_above_hull_meV_per_atom": 110, "cohesive_energy_eV_per_atom": 3.09, "band_gap_eV": 0.0, "states_at_fermi_level_per_eV_per_atom": 0.36, "unenhanced_sommerfeld_coefficient_mJ_per_K2_per_mol_of_atoms": 0.84, "density_g_per_cm3": 6.53, "volume_Å3_per_atom": 27.24, "magnetic_order": "none", "formation_energy_with_spin_orbit_eV_per_atom": -0.148, "band_gap_with_spin_orbit_eV": 0.0, "states_at_fermi_level_with_spin_orbit_per_eV_per_atom": 0.34, "dimensions_of_bonding": 3, "is_polar": false, "nearest_neighbours_Å": {"Ag–S": 2.47, "Bi–S": 2.78, "Ag–Te": 2.9}, "neighbours": {"Ag": "3 S at 2.47 Å and 1 Te at 2.90 Å [AgS₃Te, with angles of 95 and 119°]", "Bi1": "6 S at 2.83 Å [BiS₆ octahedron, angles 85 to 95°]", "Bi2": "4 S at 2.78 Å and 2 Te at 3.08 Å [BiS₄Te₂ octahedron]", "Te": "1 Ag at 2.90 Å and 3 Bi at 3.08 Å", "S": "1 Ag at 2.47 Å and 3 Bi (2 at 2.78 and 1 at 2.83 Å)"}, "shortest_distances_of_other_pairs_Å": {"Ag–Ag": 3.61}, "lowest_mixture_of_other_formulas": [{"formula": "Bi2S3", "space_group": "Pnma", "share_of_atoms": 0.714, "formation_energy_eV_per_atom": -0.454, "structure_is_from": "the Materials Project"}, {"formula": "Ag2Te", "space_group": "P2_1/c", "share_of_atoms": 0.214, "formation_energy_eV_per_atom": -0.081, "structure_is_from": "the Materials Project"}, {"formula": "Te", "share_of_atoms": 0.071}], "energy_above_that_mixture_meV_per_atom": 110}, "structure": {"cell": {"a": 8.098, "c": 20.146}, "sites": [["Ag", "6c", 0, 0, 0.4105], ["Bi", "3a", 0, 0, 0], ["Bi", "9d", 0.5, 0, 0.5], ["Te", "6c", 0, 0, 0.2665], ["S", "18h", 0.1579, 0.8421, 0.0877]], "relaxed_in": "r²SCAN+rVV10", "before_relaxation": {"source": "a calculated one from the Alexandria database", "space_group": "R-3m", "cell": {"a": 8.177, "c": 20.545}, "sites": [["Ag", "6c", 0, 0, 0.4058], ["Bi", "3a", 0, 0, 0], ["Bi", "9d", 0.5, 0, 0.5], ["Te", "6c", 0, 0, 0.2647], ["S", "18h", 0.1571, 0.8429, 0.0878]]}}, "notes_on_the_results": {"notes": ["The values with spin–orbit coupling rest on a further run, with no atom moved. All the others leave it out. In our tests on four compounds of Pb, formation energies lay 0.12 eV per atom below measured enthalpies on average without the coupling, and 0.03 below with it. The coupling's change in the states at the Fermi level is only rough, above all near a band's edge, since its tetrahedra aren't corrected for the bands' curvature.", "Through its 1 Te and 3 S, Ag shares corners with 12 Bi. Through its 6 S, Bi1 shares edges with 6 Bi, and corners with 6 Ag. Through its 2 Te and 4 S, Bi2 shares edges with 6 Bi, and corners with 6 Ag.", "No lower state came from starting with parallel or opposed spins."], "on_the_method": {"known_error": "On compounds with a large volume per atom in our tests, it missed measured formation enthalpies by 0.06 eV per atom and volumes by 1.7% on average. Its competing phases and elements may have used any of our builds. Put on one zero, their energies agreed within 0.13 meV per atom in nine of ten, but about one magnetic run in fifty ended in another state."}}, "run_times": {"relaxation_and_ground_state": ["The learned potential PET-MAD, first guess at the structure, which DFT may not use (14 atoms): 15 s on 4 vCPUs (AMD EPYC).", "r²SCAN+rVV10 single point, 3 runs (14 atoms): from 11 s (108 k-points, light settings) to 18 s (3×3×3 k-mesh, spin-polarised) on 4 vCPUs (AMD EPYC), summing to 40 s.", "r²SCAN+rVV10 single point, 8 runs: from 7 s (14 atoms, 108 k-points, spin-polarised, light settings) to 31 s (28 atoms, 54 k-points, spin-polarised, light settings) on 16 vCPUs (AMD EPYC), summing to 1.8 min.", "r²SCAN+rVV10 relaxation (14 atoms, 5×5×5 k-mesh, 6 steps): 13 s on 16 vCPUs (AMD EPYC).", "r²SCAN+rVV10 single point with band energies (14 atoms, 5×5×5 k-mesh, bands at 65 k-points): 16 s on 16 vCPUs (AMD EPYC).", "r²SCAN+rVV10 single point with density of states (14 atoms, 4×4×4 k-mesh, 8×8×8 k-mesh for the density of states): 15 s on 16 vCPUs (AMD EPYC).", "r²SCAN+rVV10+SOC single point with density of states (14 atoms, 4×4×4 k-mesh, 8×8×8 k-mesh for the density of states): 36 s on 16 vCPUs (AMD EPYC).", "Together these used 54 vCPU-minutes."]}}